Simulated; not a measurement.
{"material": "amorphous Hf₆₈Si₂₁La₁₁ oxide", "nominal_atomic_percent": {"Hf": 23.09, "La": 3.74, "O": 66.04, "Si": 7.13}, "how_its_cells_were_made": "The learned potential PET-MAD-S 1.6 cooled 6 melts of about 100 atoms (starting temperature 4200 to 4500 K) at 93 to 99 K/ps, with its pressure corrected to DFT's, to 45% of their starting temperature, and then to 300 K in a few ps. VASP, in r²SCAN+rVV10 without spin, then relaxed each glass's atoms and volume at 0 K. Springs kept the hot anions from pairing. So fast a quench leaves more disorder than a real glass has, and the composition may really crystallise or unmix.", "cell": "Number 1 of 6. One cell's values scatter about the glass's.", "atoms_in_the_cell": {"Hf": 23, "La": 4, "O": 66, "Si": 7}, "structure": {"method": "A learned potential's quench, last relaxed in r²SCAN+rVV10 by our DFT code.", "cubic_cell_side_angstrom": 10.831, "positions_angstrom": {"Hf": [[5.2, 3.98, 7.24], [10.77, 3.18, 7.4], [5.64, 7.0, 6.09], [3.94, 2.08, 9.75], [7.13, 2.66, 10.53], [3.99, 6.61, 2.57], [1.27, 0.46, 8.71], [2.44, 2.56, 5.51], [4.58, 10.25, 6.71], [8.96, 6.66, 3.49], [5.17, 9.84, 3.32], [8.7, 6.09, 0.33], [10.3, 9.44, 10.82], [7.84, 9.32, 5.68], [10.37, 1.07, 4.69], [5.18, 2.28, 4.53], [8.17, 0.8, 2.45], [7.17, 8.77, 0.9], [10.21, 2.61, 10.37], [7.61, 1.54, 7.57], [1.85, 8.27, 7.84], [8.11, 3.93, 5.45], [10.15, 3.51, 2.76]], "La": [[1.31, 6.12, 4.88], [4.78, 7.23, 9.52], [1.35, 5.89, 0.36], [1.88, 1.36, 1.91]], "O": [[5.54, 8.11, 2.32], [7.38, 0.63, 9.47], [2.58, 0.75, 10.17], [6.8, 10.7, 6.82], [6.48, 3.92, 4.09], [2.25, 5.7, 2.74], [5.47, 3.9, 10.51], [0.39, 6.8, 7.34], [8.81, 10.58, 4.44], [8.9, 6.67, 8.75], [3.79, 5.71, 0.42], [4.79, 5.85, 7.63], [8.65, 2.5, 3.76], [3.53, 10.31, 2.1], [0.52, 3.23, 1.09], [0.56, 9.38, 8.96], [5.74, 9.38, 10.28], [6.82, 7.94, 7.7], [3.07, 7.86, 1.03], [1.11, 9.74, 1.24], [8.43, 8.93, 9.83], [3.6, 10.0, 4.83], [5.46, 1.23, 0.01], [8.49, 7.6, 1.82], [10.67, 0.61, 10.3], [6.62, 2.69, 1.82], [4.17, 8.31, 7.27], [4.07, 3.82, 5.56], [10.77, 4.79, 9.11], [4.11, 1.35, 6.06], [2.3, 8.43, 3.3], [8.89, 10.06, 1.29], [7.64, 5.23, 2.15], [3.28, 3.09, 0.67], [2.45, 7.13, 9.29], [4.86, 0.41, 8.58], [0.75, 2.8, 4.08], [6.59, 2.6, 6.14], [8.51, 4.17, 10.55], [1.37, 4.09, 6.33], [8.74, 1.91, 0.82], [4.38, 6.66, 4.54], [7.7, 7.43, 4.9], [1.76, 8.32, 5.77], [9.54, 4.84, 4.3], [10.34, 1.17, 2.67], [0.94, 2.48, 8.99], [0.87, 1.45, 6.56], [5.81, 9.05, 5.23], [6.75, 5.22, 6.25], [5.0, 4.67, 2.24], [9.22, 2.22, 6.2], [6.43, 2.86, 8.56], [1.08, 10.61, 4.39], [10.56, 7.45, 4.07], [9.07, 8.99, 7.22], [9.47, 4.79, 6.94], [6.88, 6.9, 10.76], [9.12, 2.38, 8.68], [10.44, 7.36, 0.03], [3.62, 3.16, 8.19], [10.11, 5.39, 1.82], [6.56, 10.43, 1.92], [3.35, 2.14, 3.67], [2.58, 10.26, 7.57], [6.15, 0.67, 4.01]], "Si": [[8.28, 8.17, 8.39], [5.89, 0.06, 9.79], [2.11, 9.4, 4.65], [6.57, 4.13, 2.51], [2.47, 9.11, 1.8], [10.13, 5.85, 8.03], [4.36, 4.27, 0.76]]}}, "density": {"method": "The volume that VASP's r²SCAN+rVV10 gave after the learned potential's quench.", "known_error": "It was 4% from the measured density (root mean square) in 45 oxide glasses and dense films.", "g_per_cm3": 7.73}, "thermal_conductivity": {"method": "Calculated by the harmonic theory of Allen and Feldman, in r²SCAN+rVV10 without spin, by our plane-wave PAW DFT code. That relaxed the cell's atoms again at its volume, to 0.003 eV/Å, and found its force constants by perturbation theory, at 500 eV and Γ. They were interpolated to 4×4×4 wavevectors, with the long-ranged forces of the Born charges. A mode's diffusivity sums its couplings to the others by the heat flux, and we gave that sum's delta function a Gaussian's standard deviation of 1.2 meV, which is four spacings of the lower half of the modes. The modes have Bose–Einstein statistics, and the structure is frozen at every temperature. Anharmonicity, the long free paths of sound waves, any electrons' heat and a film's interfaces are left out.", "known_error": "It usually reads low, and it failed its check on films. For about 55 bulk oxide glasses at room temperature, it gave a median 0.8 of the measured value, and 0.65 to 1.1 for eight in ten. About a quarter of those were measured as diffusivities, which we multiplied by our own heat capacities. For 19 oxide and nitride films the median was 0.8 too, but that range was 0.5 to 1.6, and it predicted the changes between one laboratory's films no better than assuming none. In–Zn and In–Ga–Zn oxides read 0.45 to 0.75, and no oxide of Hf or Zr could be checked. Other temperatures are nearly unchecked, and the cold values can be much lower still, as Si₃N₄'s was at 100 K.", "at_300_k_w_per_m_k": 0.722, "along_x_y_and_z_at_300_k_w_per_m_k": [0.757, 0.719, 0.69], "by_temperature_w_per_m_k": {"100 K": 0.356, "150 K": 0.492, "200 K": 0.594, "250 K": 0.669, "300 K": 0.722, "400 K": 0.789, "500 K": 0.826, "600 K": 0.849}}, "dielectric_response": {"method": "Perturbation theory in r²SCAN+rVV10 by our DFT code, on a shifted 2×2×2 mesh, with the ions' part from the harmonic modes at Γ. One soft mode can dominate that part in a cell.", "known_error": "These weren't themselves checked against measurements. In 356 oxide cells both constants were a median 2% above those of a method in VASP, whose static constant erred by about 25% against measured oxides. That one was 1.6 to 1.8 times too high for five of nine films with much La or Zr, and only 0.4 to 0.6 of the four highest measured constants, those of Nb₂O₅, SrTa₂O₆, LaLuO₃ and a bismuth borate.", "electronic_dielectric_constant": 3.96, "static_dielectric_constant": 18.9, "mean_born_charges_e": {"Hf": 4.85, "La": 4.33, "O": -2.31, "Si": 3.37}}, "run_times": ["r²SCAN+rVV10 relaxation, perturbation theory with a field and Allen–Feldman sums in our DFT code (100 atoms): 831 s on 16 vCPUs (AMD EPYC)."]}